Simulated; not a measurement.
{"formula": "Cu2AlSe3", "space_group": "Cc", "property": "relaxed structure and formation energy", "method": {"name": "r²SCAN", "program": "dft", "known_error": "On compounds other than oxides and halides in our tests, it missed measured formation enthalpies by 0.06 eV per atom and volumes by 1.6% on average. Its competing phases and elements may have used any of our builds. Put on one zero, their energies agreed within 0.13 meV per atom in nine of ten, but about one magnetic run in fifty ended in another state."}, "notes": ["A learned potential took the relaxation's first steps, and DFT finished it. No distortion of lower symmetry was looked for, except any that an order of spins or orbitals brings, so the crystal may be unstable against one.", "The hull is built from a list of measured and predicted phases of these elements, in the same method. Most of those were relaxed by a learned potential and then loosely by DFT, which in a few left the potential's cell as it was.", "In our tests the cohesive energies of 22 transition metals missed by 0.4 eV per atom on average, and a compound carries its elements' errors in proportion.", "The states at the Fermi level are averaged over about 0.1 eV.", "A label such as Cu1 counts that element's sites, in the structure's order.", "The formation energy is relative to fcc Cu, fcc Al and trigonal Se.", "Our list of phases has no other structure of this formula, so none was compared."], "structure": {"cell": {"a": 6.813, "b": 11.774, "c": 6.74, "beta": 109.64}, "sites": [["Cu", "4a", 0, 0.083, 0], ["Cu", "4a", 0.013, 0.2496, 0.5025], ["Al", "4a", 0.0167, 0.4145, 0.0111], ["Se", "4a", 0.382, 0.0828, 0.1287], ["Se", "4a", 0.3845, 0.2512, 0.6281], ["Se", "4a", 0.3881, 0.4155, 0.1272]], "relaxed_in": "r²SCAN", "before_relaxation": {"source": "a calculated one from the Open Quantum Materials Database", "space_group": "Cc", "cell": {"a": 6.859, "b": 11.864, "c": 6.786, "beta": 109.5}, "sites": [["Cu", "4a", 0, 0.0828, 0], ["Cu", "4a", 0.0129, 0.2507, 0.5021], ["Al", "4a", 0.0175, 0.4146, 0.0117], ["Se", "4a", 0.3818, 0.0826, 0.1294], ["Se", "4a", 0.3846, 0.2513, 0.6283], ["Se", "4a", 0.3891, 0.415, 0.1274]]}}, "values": {"formation_energy_eV_per_atom": -0.573, "energy_above_hull_meV_per_atom": 0, "cohesive_energy_eV_per_atom": 3.73, "band_gap_eV": 0.0, "states_at_fermi_level_per_eV_per_atom": 0.52, "unenhanced_sommerfeld_coefficient_mJ_per_K2_per_mol_of_atoms": 1.24, "density_g_per_cm3": 5.1, "volume_Å3_per_atom": 21.22, "magnetic_order": "none", "dimensions_of_bonding": 3, "is_polar": true, "nearest_neighbours_Å": {"Cu–Se": 2.37, "Al–Se": 2.38}, "neighbours": {"Cu1": "4 Se (2 at 2.37, 1 at 2.38 and 1 at 2.45 Å) [CuSe₄ tetrahedron]", "Cu2": "4 Se (2 at 2.38, 1 at 2.39 and 1 at 2.43 Å) [CuSe₄ tetrahedron]", "Al": "4 Se (1 at 2.38, 1 at 2.39 and 2 at 2.43 Å) [AlSe₄ tetrahedron]", "Se1": "2 Al at 2.43 Å and 2 Cu at 2.43 and 2.45 Å", "Se2": "3 Cu (1 at 2.37 and 2 at 2.38 Å) and 1 Al at 2.39 Å", "Se3": "3 Cu (1 at 2.37, 1 at 2.38 and 1 at 2.39 Å) and 1 Al at 2.38 Å"}, "shortest_distances_of_other_pairs_Å": {"Cu–Al": 3.8, "Cu–Cu": 3.86, "Al–Al": 3.93}, "lowest_mixture_of_other_formulas": [{"formula": "Cu3AlSe4", "space_group": "I-42m", "share_of_atoms": 0.667, "formation_energy_eV_per_atom": -0.478, "structure_is_from": "Alexandria"}, {"formula": "CuAlSe2", "space_group": "I-42d", "share_of_atoms": 0.333, "formation_energy_eV_per_atom": -0.753, "structure_is_from": "the Materials Project"}], "energy_above_that_mixture_meV_per_atom": -3}, "notes_on_the_results": {"notes": ["Through its 4 Se, each Cu shares corners with 7 Cu (Cu–Se–Cu 109 to 111°) and 5 Al. Through its 4 Se, Al shares corners with 10 Cu and 2 Al (Al–Se–Al 108°).", "The relaxed crystal is itself among the listed phases, one from OQMD.", "No lower state came from starting with parallel or opposed spins."]}, "run_times": {"relaxation_and_ground_state": ["The learned potential PET-MAD, first guess at the structure, which DFT may not use (12 atoms): 12 s on 4 vCPUs (AMD EPYC).", "r²SCAN single point, 3 runs (12 atoms): from 26 s (150 k-points, light settings) to 32 s (36 k-points, spin-polarised) on 4 vCPUs (AMD EPYC), summing to 88 s.", "r²SCAN single point, 9 runs: from 17 s to 29 s (both of those: 12 atoms, 150 k-points, spin-polarised, light settings) on 16 vCPUs (AMD EPYC), summing to 3.3 min.", "r²SCAN relaxation (12 atoms, 180 k-points, 4 steps): 21 s on 16 vCPUs (AMD EPYC).", "r²SCAN single point with band energies (12 atoms, 192 k-points, bands at 272 k-points): 42 s on 16 vCPUs (AMD EPYC).", "Together these used 77 vCPU-minutes."]}}